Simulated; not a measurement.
{"formula": "RbLaPuCl6", "space_group": "P-31c", "property": "magnetic ground state among collinear orders", "method": {"name": "r²SCAN+rVV10", "program": "dft", "known_error": "On compounds of Ce, Yb and the actinides in our tests, it told rightly whether a magnet has a net moment or is an antiferromagnet in 29 of 41, and gave moments to 30 of 43 that have no magnetic order."}, "notes": ["The moments are spins alone, and a site's is that within a sphere whose radius is about 0.4 of its atom's shortest bond.", "The values with spin–orbit coupling rest on a further run, with no atom moved and the spins started along c. All the others leave it out. A small change in an actinide's spin doesn't show that the coupling matters little.", "A partly filled 5f shell has several states in r²SCAN, and a calculation can end in one that is up to 0.1 eV per atom above the lowest, with another gap and another ranking of the magnetic orders.", "The moments on plutonium are the spins alone, without the orbital moment, which opposes the spin and is usually as large or larger. The real moments on plutonium, and their order, may be quite different, or they may vanish. With five 5f electrons plutonium's real moment is about 1 μB at most, and with six it is zero, so a larger spin here doesn't mean a larger real moment.", "r²SCAN puts the filled 5f levels of plutonium too high and the empty ones too low, so the real gap may be much wider than r²SCAN's, as it was by 1.5 to 2 eV in our tests of three dioxides.", "The ground state's two gaps alone don't show whether spin–orbit coupling has inverted the bands.", "With spin–orbit coupling a gap in r²SCAN+rVV10 is usually too narrow, unless the bands are inverted, so it needn't be nearer the real one than the gap without."], "caution": "Some of these results are doubtful; see the notes after them.", "values": {"magnetic_order": "ferromagnetic", "kind_of_order_is_decided_in_this_method": false, "net_moment_μB_per_formula_unit": 6.0, "magnetisation_T": 0.22, "site_moments_μB": {"La": 0.09, "Pu": 5.34}, "with_spin_orbit": {"sizes_of_spin_moments_μB": {"Pu": 5.16}, "net_spin_moment_μB_per_formula_unit": 5.85}, "without_it_on_the_same_k_points": {"sizes_of_spin_moments_μB": {"Pu": 5.34}, "net_spin_moment_μB_per_formula_unit": 6.0}, "list_of_orders": [{"order": "parallel spins", "energy_meV_per_magnetic_atom": 0}, {"order": "spins opposed in none of the Pu–Pu pairs at 7.44 Å and half at 7.81 Å", "energy_meV_per_magnetic_atom": 0.1}, {"order": "spins opposed in none of the Pu–Pu pairs at 7.44 Å and all at 7.81 Å", "energy_meV_per_magnetic_atom": 0.3}, {"order": "spins opposed in 2/3 of the Pu–Pu pairs at 7.44 Å and 1/3 at 7.81 Å", "energy_meV_per_magnetic_atom": 1.8}]}, "structure": {"cell": {"a": 7.439, "c": 13.037}, "sites": [["Rb", "2b", 0, 0, 0], ["La", "2c", "1/3", "2/3", 0.25], ["Pu", "2d", "2/3", "1/3", 0.25], ["Cl", "12i", 0.0023, 0.3712, 0.131]], "relaxed_in": "r²SCAN+rVV10", "starting_structure": "a calculated one from the Alexandria database"}, "ground_state": {"method": "r²SCAN+rVV10", "program": "dft", "energy_above_hull_meV_per_atom": 101}, "notes_on_the_results": {"notes": ["By their coarse meshes of k-points, the list's energies can be several meV off.", "The magnetic order is undecided, since the lowest states are too close to rank with confidence. One of them has opposed spins and no net moment, and the values are for another. The spins lie 7.4 Å or more apart and hardly couple, so they would be paramagnetic at all but the lowest temperatures.", "This is the lowest state found from 11 collinear starts. The list's distances and energies, per Pu, are from rougher runs with fewer k-points, on the structure relaxed from parallel spins. The list leaves out further states, from +1.9 up."]}}